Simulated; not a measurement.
{"film": "amorphous TeO₂", "guest": "Au", "charge": "+1", "method": "Plane-wave PAW DFT in our DFT code, at Γ, in fixed periodic cells with one added atom of the guest. Many starts were proposed by a learned potential, and r²SCAN found every structure here, with a cutoff of 330 eV, coarse grids and a held total spin. Energies are single points at those structures, with a free spin and the program's search for lower electronic states, in r²SCAN, r²SCAN+rVV10 and PBEsol at 570 eV, and in HSE06 and DD-PBE0 at 510 eV. (The cutoffs are smooth, and the program's warnings quote their upper ends, 10% higher.) Another method may prefer another site, spin or path than r²SCAN's. DD-PBE0 is PBE0 with 1/ε∞ of exact exchange, here 0.22. A full shell with a wide gap was tested for a magnetic state only in r²SCAN. There is no spin–orbit coupling, and no thermal or zero-point term. A cell's highest filled and lowest empty Kohn–Sham levels are given where they lie at the guest, shifted for its images, which can put them outside the gap.", "cells": "The film is modelled by 6 periodic cells, with no surface, which were chosen from 8 for a low energy and a wide gap. First the learned potential PET-MAD-S 1.6 quenched them from the melt at a median rate of about 50 K/ps, with springs to keep hot anions from pairing. r²SCAN, in an earlier build of our DFT code, then aged each by keeping whichever of over 100 local disturbances lowered it, and r²SCAN+rVV10 relaxed it to zero stress. This record uses 2 of them.", "check_against_measurements": "This film and charge haven't been checked. In the method's main check, which it missed, singly charged ions' barriers in SiO₂ and As₂Se₃ were about a quarter too low. Six looser comparisons were from 56% too low to 31% too high, and four disputed or doubtful measurements were missed by factors of 2 to 9.", "known_errors": "Cells' barriers scatter by a median 21% of their mean. A missed chain leaves a barrier too high, and a missed site too low. Searched twice as hard from another seed, 11 barriers under 2.8 eV moved by a mean of 7% (37% at worst). Higher ones are usually too high: 11 moved by a mean of 12% (39% at worst), mostly downwards. The RPA, at r²SCAN's structures, differed from 113 full shells' barriers by a mean of 4%, and VASP's r²SCAN from 14 barriers by 1%. In cells four times as large, 9 barriers at charge +1 moved by a mean of 1.4%, and 3 other saddles weren't found again. Real films have rarer and deeper traps, and other defects, than a few small cells do.", "film_alone": {"atoms_in_a_cell": {"O": 68, "Te": 34}, "density_g_per_cm3": 5.61, "r²SCAN_permittivity_at_Γ_as_a_median_of_three_cells": {"static": 24.56, "optical": 4.49}, "gap_at_Γ_eV": {"r²SCAN": 3.12, "r²SCAN+rVV10": 3.09, "PBEsol": 2.74, "HSE06": 3.91, "DD-PBE0": 4.42}}, "definitions": "A cell's barrier is the highest top on the lowest chain of hops found that takes the guest from its lowest site to a site at least 10 Å away, and counts from the lowest site. The search, in r²SCAN, pulled the guest from the low sites in many directions, ran elastic bands between some of them, converged the saddles that mattered, and relaxed to both sides of each. The other methods were run only at the first site and r²SCAN's one or two highest tops, so they can miss their own highest. It's that atom's own barrier, with no field and no other defect. The charge is the whole cell's, and the barrier has no correction for its images. The film's strain energy is that of its atoms as they stand, with the guest taken away, over the untouched film. Its lasting change compares the last site with the first, each emptied and relaxed. Two of the film's atoms count as bonded up to 0.33 Å over their covalent radii's sum, unless both are Si, Ge, B or P and they share two or more N, O or C neighbours. A bond is listed as broken or made only if their distance also changes by over 0.5 Å, and a metal's contacts with metals, Si or Ge aren't listed.", "this_charge's_mean_energy_over_the_stablest_at_mid-gap_eV": {"r²SCAN": 0.0, "HSE06": 0.0}, "mean_barrier_eV": {"r²SCAN": 1.24, "r²SCAN+rVV10": 1.25, "PBEsol": 1.21, "HSE06": 1.26, "DD-PBE0": 1.26}, "methods_spread_percent_of_r²SCAN's": 4, "methods_agree_on_the_cells'_order": true, "rates": {"about": "log₁₀ of the rate a second of such a move, from each method's mean barrier, with an assumed prefactor of 10¹³ a second, no field, and the film and the charge unchanged. An error of 0.2 eV is 1.5 powers of ten at 400 °C.", "100 °C": {"r²SCAN": -3.7, "r²SCAN+rVV10": -3.9, "PBEsol": -3.3, "HSE06": -4.0, "DD-PBE0": -4.0, "r²SCAN's_slowest_and_fastest_cells": [-4.4, -3.1]}, "400 °C": {"r²SCAN": 3.7, "r²SCAN+rVV10": 3.6, "PBEsol": 3.9, "HSE06": 3.6, "DD-PBE0": 3.6, "r²SCAN's_slowest_and_fastest_cells": [3.3, 4.1]}}, "by_cell": {"cell 1": {"search": "198 pulls and 11 bands met 85 sites and 20 converged saddles, in 6,185 force calls, of which the last 3,999 gained little or nothing.", "barrier_eV": {"r²SCAN": 1.29, "r²SCAN+rVV10": 1.3, "PBEsol": 1.26, "HSE06": 1.28, "DD-PBE0": 1.29}, "r²SCAN": {"lowest_site": {"film's_bonds_changed": {"broken": {"Te–O": 1}}, "neighbours_Å": "O 1.99, O 2.02, Te 2.97", "guest's_Bader_charge_e": 0.44, "cell's_moment_μB": 0, "film's_strain_energy_eV": 1.24, "atoms_within_3.6_Å_of_the_guest_xyz": "O 1.59 1.16 -0.27; O -1.55 -1.28 0.17; Te -0.49 -2.89 -0.29; Te -1.89 1.25 1.93; O 2.85 -1.12 0.28; O 2.04 0.70 2.24; O 0.90 0.98 -2.92; O -0.85 -2.43 -2.10; Te 3.22 0.71 0.71; O -0.33 3.33 0.71; Te 1.16 2.62 -2.00; Te -2.21 -0.26 -2.72; O -2.95 1.96 0.56"}, "highest_top": {"distance_from_the_lowest_site_Å": 7.2, "film's_bonds_changed_since_then": {"made": {"Te–O": 1}}, "neighbours_Å": "O 2.16, O 2.19, O 2.61, Te 2.70", "guest's_Bader_charge_e": 0.52, "cell's_moment_μB": 0, "highest_filled_level": {"over_the_film's_valence_edge_eV": 0.14, "share_on_the_guest": 0.35}, "film's_strain_energy_eV": 1.12, "atoms_within_3.6_Å_of_the_guest_xyz": "O -0.30 -0.83 1.97; O -0.68 0.79 -1.92; O -2.38 0.48 0.96; Te 1.15 -2.38 -0.52; O 2.60 0.58 -0.57; O 1.09 -1.25 -2.20; O 0.09 2.76 -0.02; Te -1.04 0.85 2.46; Te -0.87 2.82 -1.63; Te 0.62 0.23 -3.39; O 1.39 1.99 -2.53; O 2.47 -0.58 2.47"}, "hops": [{"top_eV": 0.75, "neighbours_at_the_top_Å": "O 2.11, O 2.30, O 2.39, Te 2.73", "next_site_eV": 0.2, "neighbours_there_Å": "O 2.10, O 2.12", "guest_moves_Å": 2.5, "film's_largest_move_Å": 0.7, "lesser_sites_passed": 1}, {"top_eV": 0.61, "neighbours_at_the_top_Å": "O 2.21, Te 2.70", "next_site_eV": 0.36, "neighbours_there_Å": "O 2.18, Te 2.50", "guest_moves_Å": 1.0, "film's_largest_move_Å": 0.9}, {"top_eV": 1.28, "neighbours_at_the_top_Å": "O 2.07, O 2.34, Te 2.69, Te 3.02", "next_site_eV": 0.24, "neighbours_there_Å": "O 1.97, O 2.00, Te 2.88, Te 2.99", "guest_moves_Å": 3.0, "film's_largest_move_Å": 0.9, "lesser_sites_passed": 1}, {"top_eV": 1.02, "neighbours_at_the_top_Å": "O 2.09, O 2.16, O 2.38, Te 2.89", "next_site_eV": 0.21, "neighbours_there_Å": "O 2.05, O 2.10, O 2.44, Te 2.71, Te 3.11", "guest_moves_Å": 1.9, "film's_largest_move_Å": 0.7, "lesser_sites_passed": 2}, {"top_eV": 1.02, "neighbours_at_the_top_Å": "O 2.11, O 2.15, Te 2.86, Te 2.96, Te 3.00", "next_site_eV": 0.53, "neighbours_there_Å": "O 2.02, O 2.04, Te 2.73", "guest_moves_Å": 0.8, "film's_largest_move_Å": 1.0, "lesser_sites_passed": 1}, {"top_eV": 1.29, "neighbours_at_the_top_Å": "O 2.16, O 2.19, O 2.61, Te 2.70", "next_site_eV": 0.33, "neighbours_there_Å": "O 2.17, O 2.45, Te 2.57, Te 2.85", "guest_moves_Å": 4.0, "film's_largest_move_Å": 0.7, "lesser_sites_passed": 2}], "film's_bonds_changed_at_the_end": {"broken": {"Te–O": 1}, "made": {"Te–O": 2}}, "lasting_change_in_the_film_eV": 0.0}}, "cell 2": {"search": "207 pulls and 7 bands met 87 sites and 23 converged saddles, in 6,192 force calls, of which the last 3,932 gained little or nothing.", "barrier_eV": {"r²SCAN": 1.2, "r²SCAN+rVV10": 1.21, "PBEsol": 1.16, "HSE06": 1.24, "DD-PBE0": 1.22}, "r²SCAN": {"lowest_site": {"film's_bonds_changed": "none", "neighbours_Å": "O 2.02, O 2.03, Te 3.16", "guest's_Bader_charge_e": 0.45, "cell's_moment_μB": 0, "film's_strain_energy_eV": 0.87, "atoms_within_3.6_Å_of_the_guest_xyz": "O -1.67 1.13 0.08; O 1.75 -1.01 0.18; O -0.05 -2.77 0.30; Te 0.78 3.02 0.52; Te 3.25 0.01 -0.79; Te -2.20 0.90 2.39; O -3.01 -0.66 1.52; Te 1.66 -2.87 1.12"}, "highest_top": {"distance_from_the_lowest_site_Å": 10.5, "film's_bonds_changed_since_then": "none", "neighbours_Å": "Te 2.62, O 2.62, Te 2.67, Te 2.67", "guest's_Bader_charge_e": 0.09, "cell's_moment_μB": 0, "lowest_empty_level": {"over_the_film's_valence_edge_eV": 2.0, "share_on_the_guest": 0.26}, "film's_strain_energy_eV": 0.56, "atoms_within_3.6_Å_of_the_guest_xyz": "Te -0.84 0.23 -2.47; O 0.92 -2.00 1.42; Te -0.33 2.19 1.49; Te 2.37 -1.19 0.35; O -2.45 0.33 1.07; O -2.57 1.10 -1.72; O -1.68 2.87 0.35; O 0.73 1.89 -2.84; O -0.04 -2.98 -1.88; O 0.83 -0.70 -3.35"}, "hops": [{"top_eV": 0.85, "neighbours_at_the_top_Å": "O 2.06, O 2.27, O 2.29, Te 3.28", "next_site_eV": 0.31, "neighbours_there_Å": "O 2.00, O 2.00", "guest_moves_Å": 2.6, "film's_largest_move_Å": 0.6, "lesser_sites_passed": 2}, {"top_eV": 0.83, "neighbours_at_the_top_Å": "O 2.07, O 2.23, O 2.35, Te 3.14", "next_site_eV": 0.5, "neighbours_there_Å": "O 2.26, O 2.29, Te 2.49", "guest_moves_Å": 2.2, "film's_largest_move_Å": 1.1, "lesser_sites_passed": 1}, {"top_eV": 0.82, "neighbours_at_the_top_Å": "O 2.36, O 2.37, Te 2.52", "next_site_eV": 0.38, "neighbours_there_Å": "O 2.13, Te 2.51, O 2.60, Te 3.17", "guest_moves_Å": 1.6, "film's_largest_move_Å": 1.2}, {"top_eV": 1.12, "neighbours_at_the_top_Å": "O 2.16, O 2.35, Te 2.69", "next_site_eV": 0.59, "neighbours_there_Å": "O 2.02, O 2.04, Te 2.85, Te 3.32", "guest_moves_Å": 2.7, "film's_largest_move_Å": 0.4, "lesser_sites_passed": 1}, {"top_eV": 1.16, "neighbours_at_the_top_Å": "O 2.29, O 2.30, O 2.42, Te 2.79, Te 3.10, Te 3.18", "next_site_eV": 0.83, "neighbours_there_Å": "O 2.19, O 2.50, Te 2.59, Te 2.89, Te 3.16", "guest_moves_Å": 1.8, "film's_largest_move_Å": 0.5, "lesser_sites_passed": 1}, {"top_eV": 1.2, "neighbours_at_the_top_Å": "Te 2.62, O 2.62, Te 2.67, Te 2.67", "next_site_eV": 0.0, "neighbours_there_Å": "O 2.02, O 2.03, Te 3.16", "guest_moves_Å": 3.5, "film's_largest_move_Å": 0.5, "lesser_sites_passed": 1}], "film's_bonds_changed_at_the_end": "none", "lasting_change_in_the_film_eV": 0.0}}}, "run_times": ["further relaxations at one charge, in r²SCAN at the searches' cutoff, in our DFT code, 2 runs (103 atoms): 70 to 83 s each on one H100.", "a stretch of the search for hops, in r²SCAN at the searches' cutoff, in our DFT code, 2 runs (103 atoms): 678 to 768 s each on one H100.", "single points in r²SCAN, with the search for lower states, in our DFT code, 6 runs (102 to 103 atoms): 193 to 650 s each on 8 vCPUs (AMD EPYC 9755).", "single points in r²SCAN, then r²SCAN+rVV10, then PBEsol, with the search for lower states, in our DFT code, 6 runs (103 atoms): 141 to 330 s each on 8 vCPUs (AMD EPYC 9755).", "single points in HSE06, then DD-PBE0, with the search for lower states, in our DFT code, 6 runs (103 atoms): 15 to 29 s each on one H100.", "relaxations of the film with the guest taken out, in r²SCAN at the searches' cutoff, in our DFT code, 2 runs (102 atoms): 289 to 445 s each on 4 vCPUs (AMD EPYC 9755)."]}